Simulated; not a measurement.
{"formula": "Al2WO6", "space_group": "P-31m", "property": "surface energy and band edges", "of": {"face": "(1 0 -1 0)", "termination": "AlO2, with WO2 at 1.37 Å beneath it as cut"}, "method": {"name": "r²SCAN on a slab, with HSE06 for the band edges that are marked so", "program": "dft", "known_error": "In our tests on ten faces, ionisation energies were on average 0.4 eV off in HSE06 and 0.8 in r²SCAN, and up to 1.1 and 1.7 too low (MgO), and seven faces' affinities 0.3 and 0.4 eV off on average, and up to 0.9 and 1.2; the surface energy is untested."}, "notes": ["The cut breaks 19.7 Al–O (1.89 Å) bonds per nm², for the two new faces together.", "The slab is bare and stoichiometric. A learned potential (PET-OMat) chose its cut and starting positions, from which r²SCAN relaxed it, with its middle held. A reconstruction may have been missed.", "The values leave out spin–orbit coupling.", "The remaining notes are on the crystal's structure and ground state.", "The gap in r²SCAN is typically 20 to 30% too narrow, by our tests."], "structure": {"cell": {"a": 4.755, "c": 4.274}, "sites": [["Al", "2c", "1/3", "2/3", 0], ["W", "1b", 0, 0, 0.5], ["O", "6k", 0.331, 0, 0.2405]], "relaxed_in": "r²SCAN", "starting_structure": "a calculated one, made by putting other elements into a structure from the Materials Project or the Crystallography Open Database and relaxing it with the learned potential PET-OMat", "slab": {"atoms": 45, "thickness_A": 20.6, "surface_cell": {"a": 4.27, "b": 4.76, "gamma": 90.0}}}, "values": {"surface_energy_J_per_m2": 1.78, "ionisation_energy_eV": 6.16, "electron_affinity_eV": 3.34, "ionisation_energy_hse06_eV": 6.82, "electron_affinity_hse06_eV": 3.02, "gap_at_face_eV": 2.82, "tensile_surface_stress_averaged_over_directions_N_per_m": 1.7, "outer_atoms_move_out_from_slab_middle_A": {"O": 0.04, "Al": -0.23}}, "ground_state": {"method": "r²SCAN", "program": "dft", "energy_above_hull_meV_per_atom": 35, "magnetic_order": "none"}, "notes_on_the_results": {"notes": ["The remaining notes are on the crystal's structure and ground state.", "Another structure of this formula, one from Alexandria in space group P4_2/mnm, lies 22 meV per atom below the crystal."]}, "run_times": {"this_property": ["The learned potential PET-OMat, first guess at the structure, which DFT may not use (9 atoms): 9 s on 4 vCPUs (Intel Xeon).", "The learned potential PET-OMat, screening and relaxations of candidate slabs, 3 runs (at most 128 atoms): from 63 s (1 face) to 12 min (12 faces) on 16 vCPUs, summing to 14 min.", "r²SCAN relaxation in a fixed cell (45 atoms, 8 k-points, cell with vacuum, 8 steps): 32 s on 4 vCPUs (AMD EPYC 9R45).", "r²SCAN relaxation in a fixed cell, 5 runs (cell with vacuum): from 9 s (27 atoms, 16 k-points, 6 steps) to 34 s (72 atoms, 8 k-points, 7 steps) on 16 vCPUs (Intel Xeon), summing to 89 s.", "r²SCAN single point, 9 runs: from 4 s (9 atoms, 150 k-points) to 39 s (45 atoms, 15 k-points, cell with vacuum) on 4 vCPUs, summing to 2.3 min.", "r²SCAN single point, 3 runs (cell with vacuum): from 10 s (45 atoms, 25 k-points) to 18 s (72 atoms, 15 k-points) on 16 vCPUs (Intel Xeon), summing to 43 s.", "r²SCAN single point with band energies, 3 runs (cell with vacuum): from 21 s (45 atoms, 25 k-points, bands at 14 k-points) to 30 s (72 atoms, 15 k-points, bands at 26 k-points) on 16 vCPUs (Intel Xeon), summing to 78 s.", "r²SCAN single point with band energies, 2 runs (9 atoms, bands at 1 k-point): 6 s (150 k-points) and 6 s (96 k-points) on 4 vCPUs (Intel Xeon).", "HSE06 single point with band energies (9 atoms, 150 k-points, bands at 3 k-points): 8 s on 16 vCPUs (Intel Xeon).", "HSE06 single point, 3 runs (cell with vacuum): from 9 s (27 atoms, 9 k-points) to 30 s (45 atoms, 6 k-points) on 16 vCPUs (Intel Xeon), summing to 56 s.", "Together these used 5.1 vCPU-hours.", "These runs were for 3 cuts of its faces together."]}}